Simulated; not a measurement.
{"formula": "Li2ZrWN4", "space_group": "Pmn2_1", "property": "refractive index and optical absorption", "method": {"name": "r²SCAN by independent particles, moved to HSE06's gap, without excitons, local fields, phonons or spin–orbit coupling", "program": "dft", "known_error": "In our tests on 54 crystals with direct gaps over 1.2 eV, it missed the refractive index measured below the gap by 3% on average, while Abbe numbers were about a quarter too high, and absorption near the edge was often only half the measured."}, "notes": ["If p, d or f levels of W form a band edge, spin–orbit coupling mixes them, which can brighten a weak or forbidden transition, though not one that parity forbids, and can shrink the spread between polarisations.", "The onsets share the error of HSE06's gap. In our tests on 150 semiconductors to which it gave 1 to 4 eV, HSE06 missed the measured gap by 0.3 eV on average, and was up to about 1 eV too narrow in ionic ones.", "Coordinates of k are in the reciprocal axes of the conventional cell.", "The remaining notes are on the crystal's structure and ground state.", "The gap in r²SCAN is typically 20 to 30% too narrow, by our tests."], "values": {"refractive_index_at_long_wavelengths": 2.54, "electronic_permittivity": 6.44, "refractive_index_at_589_nm": 2.68, "refractive_index_at_589_nm_by_polarisation": {"along a": 2.84, "along b": 2.51, "along c": 2.67}, "birefringence_at_long_wavelengths": 0.266, "birefringence_at_589_nm": 0.33, "abbe_number": 14, "onset_of_direct_absorption_at_1_per_μm_eV": 3.48, "onset_above_band_gap_eV": 0.32, "onset_of_direct_absorption_at_10_per_μm_eV": 3.76, "direct_absorption_at_589_nm_per_μm": 0, "efficiency_of_an_ideal_solar_cell_0.5_μm_thick_by_direct_absorption_percent": 1.2}, "structure": {"cell": {"a": 6.884, "b": 6.413, "c": 4.386}, "sites": [["Li", "4b", 0.2434, 0.1478, 0], ["Zr", "2a", 0, 0.6646, 0.0015], ["W", "2a", 0, 0.3174, 0.458], ["N", "2a", 0, 0.3345, 0.0351], ["N", "2a", 0, 0.6121, 0.5109], ["N", "4b", 0.2371, 0.1756, 0.5178]], "relaxed_in": "r²SCAN", "starting_structure": "a calculated one from the Alexandria database"}, "ground_state": {"method": "r²SCAN", "program": "dft", "energy_above_hull_meV_per_atom": 15, "magnetic_order": "none"}, "notes_on_the_results": {"notes": ["Every transition is moved up by 0.72 eV, which makes the least direct gap 3.48 eV, as in HSE06. The band gap in HSE06 is 3.17 eV, and without phonons nothing is absorbed between the two.", "The transition across r²SCAN's least direct gap, at a point near k = (0, 0.22, 0.18), is weak: its Kane energy 2|p|²/m is 0.23 eV, as a mean over polarisations (0.70 along a, 0.00 along b and 0.00 along c). The first transition at that point whose mean Kane energy is 1 eV or more lies 1.01 eV higher.", "Some polarisation reaches 1 per μm at 3.48 eV, and at 3.61 eV all of them do, a spread of 0.13 eV. By axis, it is first reached at 3.48 eV along a, 3.61 eV along b and 3.59 eV along c.", "Up to 10 eV, the mean ε₂, smoothed by 0.1 eV, has a peak of 10 at 4.7 eV.", "Sunlight (AM1.5G) offers 1.2 mA/cm² above the band gap of 3.17 eV, of which a film 500 nm thick on a mirror, with no reflection at its front, absorbs 0.5 by direct transitions. With only the radiative loss of a perfect absorber with that gap, a film's efficiency would be 1.2%. With so indirect a gap a real film also absorbs with a phonon's help, as silicon does, and could be far more efficient."]}, "run_times": {"this_property": ["HSE06 single point with band energies (16 atoms, 54 k-points, bands at 10 k-points): 21 s on 16 vCPUs (Intel Xeon).", "r²SCAN single point with independent-particle optics (16 atoms, 90 k-points, 45-point k-mesh for the optics, 117 bands, k·p interpolation between the k-points): 1.8 min on 4 vCPUs (Intel Xeon).", "r²SCAN single point with independent-particle optics (16 atoms, 90 k-points, 1 k-point for the optics, 45 empty bands): 52 s on 4 vCPUs (Intel Xeon).", "Together these used 16 vCPU-minutes."]}}